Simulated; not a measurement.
{"formula": "C12H16Cs2N12O16Zn", "space_group": "C2/m", "property": "electric field gradients and quadrupole couplings", "method": {"name": "r²SCAN+rVV10", "program": "dft", "known_error": "In our tests on 74 crystals, 83 quadrupole couplings of various elements lay typically 10% from the measured ones, and within 25% four times in five, though small ones can be far off."}, "notes": ["The gradients are for atoms at rest. Vzz is the tensor's principal value of largest size. A coupling is the size of eQVzz/h, for the isotope's tabulated quadrupole moment Q (Stone, IAEA, INDC(NDS)-0833, 2021). A site's number counts its element's sites in the structure's order.", "Our tests had no ²H, and no ¹⁴N in a molecule. Where water or a CH₃, NH₃ or NH₄ group turns, a measured coupling is an average, and can be far smaller.", "The remaining notes are on the crystal's structure and ground state.", "The gap in r²SCAN+rVV10 is typically 20 to 30% too narrow, by our tests."], "caution": "Some of these results are doubtful; see the notes after them.", "structure": {"cell": {"a": 11.307, "b": 16.412, "c": 6.831, "beta": 104.55}, "sites": [["Cs", "4i", 0.3326, 0, 0.6688], ["Zn", "2a", 0, 0, 0], ["C", "4g", 0, 0.3073, 0], ["C", "4h", 0, 0.318, 0.5], ["C", "8j", 0.0998, 0.1882, 0.6025], ["C", "8j", 0.1011, 0.1774, 0.0959], ["O", "4g", 0, 0.3817, 0], ["O", "4h", 0, 0.3925, 0.5], ["O", "4i", 0.0601, 0, 0.3169], ["O", "4i", 0.1858, 0, -0.0003], ["O", "8j", 0.1934, 0.1537, 0.7016], ["O", "8j", 0.1974, 0.1431, 0.1877], ["N", "4g", 0, 0.1355, 0], ["N", "4h", 0, 0.1466, 0.5], ["N", "8j", 0.0982, 0.2726, 0.5988], ["N", "8j", 0.0992, 0.2615, 0.0948], ["H", "8j", 0.0334, 0.0488, 0.3778], ["H", "8j", 0.1747, 0.3038, 0.6781], ["H", "8j", 0.1781, 0.2923, 0.1678], ["H", "8j", 0.2111, 0.0484, 0.0847]], "relaxed_in": "r²SCAN+rVV10", "starting_structure": "a measured one from the Crystallography Open Database"}, "values": {"sites": {"Cs": {"Vzz_1e21_V_per_m2": 7.62, "asymmetry": 0.5, "isotope": "133Cs", "quadrupole_coupling_size_MHz": 0.632, "highest_NQR_line_MHz": 0.132}, "Zn": {"Vzz_1e21_V_per_m2": 1.6, "asymmetry": 0.64, "isotope": "67Zn", "quadrupole_coupling_size_MHz": 4.72, "highest_NQR_line_MHz": 1.33}, "C1": {"Vzz_1e21_V_per_m2": 2.55, "asymmetry": 0.63}, "C2": {"Vzz_1e21_V_per_m2": 2.62, "asymmetry": 0.54}, "C3": {"Vzz_1e21_V_per_m2": 2.78, "asymmetry": 0.71}, "C4": {"Vzz_1e21_V_per_m2": 2.76, "asymmetry": 0.6}, "O1": {"Vzz_1e21_V_per_m2": -13.8, "asymmetry": 0.43, "isotope": "17O", "quadrupole_coupling_size_MHz": 8.54, "highest_NQR_line_MHz": 2.48}, "O2": {"Vzz_1e21_V_per_m2": -13.7, "asymmetry": 0.48, "isotope": "17O", "quadrupole_coupling_size_MHz": 8.46, "highest_NQR_line_MHz": 2.44}, "O3": {"Vzz_1e21_V_per_m2": -12.7, "asymmetry": 0.83, "isotope": "17O", "quadrupole_coupling_size_MHz": 7.89, "highest_NQR_line_MHz": 2.14}, "O4": {"Vzz_1e21_V_per_m2": -10.9, "asymmetry": 0.97, "isotope": "17O", "quadrupole_coupling_size_MHz": 6.72, "highest_NQR_line_MHz": 1.79}, "O5": {"Vzz_1e21_V_per_m2": -13.0, "asymmetry": 0.63, "isotope": "17O", "quadrupole_coupling_size_MHz": 8.02, "highest_NQR_line_MHz": 2.25}, "O6": {"Vzz_1e21_V_per_m2": -12.3, "asymmetry": 0.79, "isotope": "17O", "quadrupole_coupling_size_MHz": 7.64, "highest_NQR_line_MHz": 2.09}, "N1": {"Vzz_1e21_V_per_m2": 5.86, "asymmetry": 0.3, "Vzz_axis": "at 31° to its shortest bond (to C)", "isotope": "14N", "quadrupole_coupling_size_MHz": 2.9, "highest_NQR_line_MHz": 2.39}, "N2": {"Vzz_1e21_V_per_m2": 5.93, "asymmetry": 0.52, "Vzz_axis": "at 30° to its shortest bond (to C)", "isotope": "14N", "quadrupole_coupling_size_MHz": 2.93, "highest_NQR_line_MHz": 2.58}, "N3": {"Vzz_1e21_V_per_m2": -6.38, "asymmetry": 0.45, "Vzz_axis": "at 89° to the line to its nearest atom, an H", "isotope": "14N", "quadrupole_coupling_size_MHz": 3.16, "highest_NQR_line_MHz": 2.73}, "N4": {"Vzz_1e21_V_per_m2": -6.41, "asymmetry": 0.48, "Vzz_axis": "at 90° to the line to its nearest atom, an H", "isotope": "14N", "quadrupole_coupling_size_MHz": 3.17, "highest_NQR_line_MHz": 2.76}, "H1": {"Vzz_1e21_V_per_m2": 3.3, "asymmetry": 0.14, "isotope": "2H", "quadrupole_coupling_size_MHz": 0.228, "highest_NQR_line_MHz": 0.179}, "H2": {"Vzz_1e21_V_per_m2": 2.57, "asymmetry": 0.22, "isotope": "2H", "quadrupole_coupling_size_MHz": 0.177, "highest_NQR_line_MHz": 0.143}, "H3": {"Vzz_1e21_V_per_m2": 2.46, "asymmetry": 0.23, "isotope": "2H", "quadrupole_coupling_size_MHz": 0.17, "highest_NQR_line_MHz": 0.137}, "H4": {"Vzz_1e21_V_per_m2": 3.31, "asymmetry": 0.1, "isotope": "2H", "quadrupole_coupling_size_MHz": 0.229, "highest_NQR_line_MHz": 0.177}}}, "ground_state": {"method": "r²SCAN+rVV10", "program": "dft", "energy_above_hull_meV_per_atom": 4, "magnetic_order": "none"}, "notes_on_the_results": {"notes": ["By Löwdin's projections, N2's p orbital along the axis of Vzz holds 1.12 electrons, and the two across it 1.47 each on average; N3's p orbital along the axis of Vzz holds 1.58 electrons, and the two across it 1.26 each on average; N4's p orbital along the axis of Vzz holds 1.58 electrons, and the two across it 1.26 each on average. These counts move charge from anions to cations, so they compare only between sites with like neighbours, and to about 0.03 electron. In our tests such counts followed large changes of a gradient, but not always those of about 10%.", "Where the asymmetry is near 1, Vzz's sign and axis say little."]}, "run_times": {"this_property": ["r²SCAN+rVV10 single point with electric field gradients (59 atoms, 80 k-points): 26 s on 16 vCPUs (AMD EPYC).", "r²SCAN+rVV10 single point (59 atoms, 80 k-points): 41 s on 16 vCPUs (AMD EPYC).", "Together these used 18 vCPU-minutes."]}}